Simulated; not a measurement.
{"formula": "YBi", "space_group": "Fm-3m", "property": "surface energy and work function", "of": {"face": "(1 1 1)", "termination": "half a plane of Bi, with Y at 1.82 Å beneath it as cut"}, "method": {"name": "r²SCAN+rVV10 on a slab", "program": "dft", "known_error": "In our r²SCAN tests, work functions were 0.2 eV too low on average and up to 0.7 (37 faces of 16 crystals), and five elements' mean surface energies within 21% of measurement; compounds' are untested."}, "notes": ["The surface stress is rough: in our test on one face of a metal, it went from 0.8 to 1.9 N/m with the mesh and the thickness.", "The cut leaves half of one plane on each side, and a face that ends in a whole plane can have very different values.", "The cut breaks 17.5 Y–Bi (3.15 Å) bonds per nm², for the two new faces together.", "The slab is bare and stoichiometric. A learned potential (PET-OMat) chose its cut and starting positions, from which r²SCAN+rVV10 relaxed it. A reconstruction may have been missed, and no other thickness was tried.", "The values leave out spin–orbit coupling."], "values": {"surface_energy_J_per_m2": 1.5, "work_function_eV": 4.87, "tensile_surface_stress_averaged_over_directions_N_per_m": 0.0, "outer_atoms_move_out_from_slab_middle_A": {"Bi": 0.05}}, "structure": {"cell": {"a": 6.293}, "sites": [["Y", "4a", 0, 0, 0], ["Bi", "4b", 0.5, 0.5, 0.5]], "relaxed_in": "r²SCAN+rVV10", "starting_structure": "a calculated one from the Materials Project", "slab": {"atoms": 16, "thickness_A": 14.5, "surface_cell": {"a": 4.45, "b": 7.71, "gamma": 90.0}}}, "ground_state": {"method": "r²SCAN+rVV10", "program": "dft", "energy_above_hull_meV_per_atom": 0, "magnetic_order": "none"}, "notes_on_the_results": {"notes": ["Another cut of this face gives 1.44 J/m².", "The remaining notes are on the crystal's structure and ground state.", "Spin–orbit coupling takes the ground state's density of states at the Fermi level from 0.11 to 0.15 per eV per atom."]}, "run_times": {"this_property": ["The learned potential PET-OMat, first guess at the structure, which DFT may not use (2 atoms): 6 s on 4 vCPUs (Intel Xeon).", "The learned potential PET-OMat, screening and relaxations of candidate slabs, 3 runs (at most 112 atoms): from 20 s (1 face) to 31 s (8 faces) on 16 vCPUs, summing to 76 s.", "r²SCAN+rVV10 relaxation in a fixed cell, 5 runs (cell with vacuum): from 8 s (10 atoms, 81 k-points, 4 steps) to 29 s (28 atoms, 30 k-points, 4 steps) on 16 vCPUs (AMD EPYC), summing to 99 s.", "r²SCAN+rVV10 single point, 5 runs: from 15 s (2 atoms, 3,549 k-points) to 46 s (4 atoms, 1,872 k-points) on 4 vCPUs (AMD EPYC), summing to 2.5 min.", "r²SCAN+rVV10 single point, 4 runs (cell with vacuum): from 20 s (16 atoms, 104 k-points) to 40 s (28 atoms, 63 k-points) on 16 vCPUs (AMD EPYC), summing to 1.9 min.", "Together these used 87 vCPU-minutes.", "These runs were for 5 cuts of its faces together."]}}